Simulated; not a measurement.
{"material": "Li on O-terminated diamond(111)", "family": "contacts to diamond", "design": {"semiconductor": "diamond", "face": "(111)", "contact": "Li", "termination": "O"}, "name": "Li on O-terminated diamond(111)", "semiconductor": "diamond", "semiconductor_face": "(111)", "contact": "Li", "contact_structure": "bcc", "contact_space_group": "Im-3m", "spin": "none, so any magnetic order is left out", "terminating_element": "O", "segregated_element": null, "method": "Periodic cells of alternating semiconductor and contact, each with two interfaces and its own orientation of the contact, which takes the strain. The learned potential PET-MAD chose each cell's endings and arrangement. Our DFT code then relaxed all but the semiconductor's middle in r²SCAN (PAW, 480 eV). A barrier joins r²SCAN's Fermi level to the bulk's HSE06 band edges through the electrostatic potential in that middle, with spin–orbit coupling in the valence edge. It and the interface energy are means of the cell's two interfaces. The interface energy is against the bulk semiconductor and the strained contact, whose strain energy is the learned potential's, at the chemical potentials given, which are in the middle of any range that is left free, and against the pure element for any added atoms. That with no reservoir has each cell at the potentials that favour it least, of those that the two crystals allow. A relaxation has settled once its forces are under 0.12 eV/Å and the next step promises under 0.03 eV, or once they are under 0.35 eV/Å and two steps have gained under 0.03 eV.", "check_against_measurements": {"summary": "This method failed its comparison with measurements on such contacts. Against published hole barriers of 38 contacts on bare or terminated diamond, it was 0.62 eV off (root mean square), and 0.31 eV too high on average. The difference between two contacts or terminations was 0.66 eV off, which ties with the 0.67 eV of predicting none. Compounds and interface energies are unchecked. That comparison came before terminated faces were made to keep their order, and a rerun of most of those cases was no better. The calculated gap is 5.30 eV, against a measured 5.47 (as quoted by Baumann and Nemanich, Journal of Applied Physics 83, 2072, 1998). So these values are this method's, and aren't known to be a real contact's.", "properties": {}}, "notes": ["the interface energy includes the added atoms' binding, against their own gas or crystal, so it can be negative", "every interface is clean and at 0 K; the search lets the outer 3 to 4 Å of each crystal mix, which for a reactive metal can take up most or all of the contact, as that may be only 11 Å thick", "the search is short and can miss the lowest arrangement, and the barriers have no image lowering or band bending", "the k-mesh is shifted to leave out the zone's centre, so states at a band's very edge aren't sampled; a negative barrier means that the Fermi level lies in the band, and its size is rough", "VASP supplied the band edges' small steps from the k-mesh to the true extrema, and the spin–orbit shift", "each face has one terminating atom for each of its outer atoms, and the search favoured arrangements that keep that layer on it under the contact"], "electron_barrier_eV": 4.32, "hole_barrier_eV": 0.97, "hse06_band_gap_eV": 5.3, "interface_energy_J_per_m2": -6.94, "interface_energy_with_no_reservoir_J_per_m2": -6.94, "values_are": "means over the cells", "cells_without_a_result": 0, "barrier_standard_error_eV": 0.26, "barrier_standard_error_is": "from the 0.52 eV by which such a contact's cells usually scatter", "chemical_potentials_against_the_elements_eV": {"C": 0.0, "Li": 0.0}, "cells": [{"contact_face": "(211)", "contact_strains_percent": [2.4, -3.4], "area_angstrom2": 43.9, "formula": "C144Li27O16", "electron_barrier_eV": 4.35, "hole_barrier_eV": 0.95, "interface_energy_J_per_m2": -6.97, "k_mesh": [6, 4, 1], "largest_force_eV_per_angstrom": 0.282, "relaxation_settled": true, "thickest_mixed_layer_angstrom": 0.0, "contact_atoms": 27, "contact_atoms_over_3.6_angstrom_from_the_semiconductors": 11, "structure_from_the_learned_potential": {"lattice_angstrom": [[5.035, 0.0, 0.0], [0.0, 8.722, 0.0], [-1.3, -2.749, 30.447]], "species": ["Li", "Li", "Li", "Li", "Li", "Li", "Li", "Li", "Li", "O", "O", "O", "O", "O", "O", "O", "O", "C", "C", "C", "C", "C", "C", "C", "C", "C", "C", "C", "C", "C", "C", "C", "C", "C", "C", "C", "C", "C", "C", "C", "C", "C", "C", "C", "C", "C", "C", "C", "C", "C", "C", "C", "C", "C", "C", "C", "C", "C", "C", "C", "C", "C", "C", "C", "C", "C", "C", "C", "C", "C", "C", "C", "C", "C", "C", "C", "C", "C", "C", "C", "C", "C", "C", "C", "C", "C", "C", "C", "C", "C", "C", "C", "C", "C", "C", "C", "C", "C", "C", "C", "C", "C", "C", "C", "C", "C", "C", "C", "C", "C", "C", "C", "C", "C", "C", "C", "C", "C", "C", "C", "C", "C", "C", "C", "C", "C", "C", "C", "C", "C", "C", "C", "C", "C", "C", "C", "C", "C", "C", "C", "C", "C", "C", "C", "C", "C", "C", "C", "C", "C", "C", "C", "C", "C", "C", "C", "C", "C", "C", "C", "C", "O", "O", "O", "O", "O", "O", "O", "O", "Li", "Li", "Li", "Li", "Li", "Li", "Li", "Li", "Li", "Li", "Li", "Li", "Li", "Li", "Li", "Li", "Li", "Li"], "cartesian_positions_angstrom": [[0.006, 1.418, -13.814], [2.521, 0.005, -10.736], [0.004, 4.358, -10.794], [1.266, 6.553, -10.75], [3.776, 6.553, -10.75], [2.522, 4.36, -10.74], [3.776, 2.168, -10.751], [1.266, 2.168, -10.752], [5.039, 8.721, -10.758], [1.259, 5.088, -9.858], [3.785, 5.088, -9.858], [0.004, 7.272, -9.842], [2.521, 7.272, -9.844], [0.004, 2.909, -9.857], [2.522, 2.904, -9.847], [1.261, 0.726, -9.841], [3.782, 0.726, -9.84], [1.262, 5.089, -8.499], [3.78, 5.09, -8.5], [0.004, 7.273, -8.489], [2.521, 7.271, -8.489], [0.003, 2.907, -8.499], [2.52, 2.909, -8.491], [3.781, 0.729, -8.488], [1.263, 0.728, -8.488], [0.002, 5.818, -7.955], [3.78, 7.998, -7.948], [1.26, 3.634, -7.956], [2.522, 5.817, -7.957], [2.522, 1.457, -7.949], [1.262, 7.997, -7.947], [3.78, 3.636, -7.958], [5.04, 1.454, -7.952], [-0.0, 5.815, -6.425], [3.778, 8.001, -6.424], [1.262, 3.63, -6.427], [2.524, 5.815, -6.428], [2.525, 1.454, -6.424], [3.779, 3.64, -6.429], [1.263, 7.989, -6.42], [5.034, 1.455, -6.425], [1.263, 2.176, -5.904], [2.519, 4.362, -5.906], [0.006, 8.722, -5.903], [0.005, 4.361, -5.908], [3.779, 2.188, -5.904], [2.518, 0.002, -5.902], [3.779, 6.547, -5.905], [1.263, 6.534, -5.904], [1.261, 2.181, -4.366], [2.519, 4.364, -4.366], [5.04, 4.361, -4.368], [3.78, 2.18, -4.366], [0.004, -0.001, -4.365], [2.516, 8.723, -4.365], [1.261, 6.544, -4.367], [3.777, 6.542, -4.365], [3.78, 5.086, -3.855], [1.26, 5.09, -3.854], [0.002, 7.267, -3.852], [3.779, 0.726, -3.85], [2.519, 7.269, -3.852], [1.259, 0.73, -3.85], [0.003, 2.908, -3.853], [2.52, 2.909, -3.854], [3.777, 5.088, -2.313], [1.259, 5.088, -2.313], [0.0, 7.268, -2.313], [3.777, 0.727, -2.313], [2.518, 7.268, -2.313], [1.259, 0.727, -2.313], [0.0, 2.907, -2.313], [2.518, 2.907, -2.313], [0.0, 5.814, -1.799], [2.518, 5.814, -1.799], [1.259, 7.995, -1.799], [0.0, 1.454, -1.799], [3.777, 7.995, -1.799], [2.518, 1.454, -1.799], [1.259, 3.634, -1.799], [3.777, 3.634, -1.799], [0.0, 5.814, -0.257], [2.518, 5.814, -0.257], [1.259, 7.995, -0.257], [0.0, 1.454, -0.257], [3.777, 7.995, -0.257], [2.518, 1.454, -0.257], [1.259, 3.634, -0.257], [3.777, 3.634, -0.257], [1.259, 6.541, 0.257], [3.777, 6.541, 0.257], [2.518, 8.722, 0.257], [1.259, 2.18, 0.257], [0.0, 0.0, 0.257], [3.777, 2.18, 0.257], [2.518, 4.361, 0.257], [0.0, 4.361, 0.257], [1.259, 6.541, 1.799], [3.777, 6.541, 1.799], [2.518, 8.722, 1.799], [1.259, 2.18, 1.799], [0.0, 0.0, 1.799], [3.777, 2.18, 1.799], [2.518, 4.361, 1.799], [0.0, 4.361, 1.799], [2.518, 7.268, 2.313], [0.0, 7.268, 2.313], [3.777, 0.727, 2.313], [2.518, 2.907, 2.313], [1.259, 0.727, 2.313], [0.0, 2.907, 2.313], [3.777, 5.088, 2.313], [1.259, 5.088, 2.313], [2.516, 7.267, 3.853], [-0.002, 7.27, 3.852], [3.773, 0.724, 3.853], [2.515, 2.905, 3.852], [1.256, 0.726, 3.852], [-0.002, 2.907, 3.852], [3.777, 5.087, 3.852], [1.259, 5.088, 3.852], [3.774, 3.633, 4.368], [1.257, 3.634, 4.366], [-0.003, 1.452, 4.364], [1.258, 7.995, 4.368], [2.518, 5.813, 4.369], [3.774, 7.994, 4.368], [2.515, 1.452, 4.368], [0.0, 5.815, 4.366], [5.034, 1.456, 5.902], [1.256, 3.633, 5.903], [3.777, 3.632, 5.905], [2.515, 5.81, 5.908], [2.518, 1.451, 5.907], [1.257, 7.995, 5.908], [3.775, 7.994, 5.906], [5.033, 5.814, 5.906], [1.258, 2.179, 6.427], [3.776, 2.18, 6.429], [3.773, 6.541, 6.426], [2.516, -0.003, 6.43], [5.034, 4.36, 6.428], [2.516, 4.355, 6.427], [1.258, 6.541, 6.428], [5.034, 0.002, 6.426], [1.257, 2.177, 7.953], [3.776, 2.18, 7.957], [5.034, 4.362, 7.953], [2.514, 4.358, 7.953], [3.775, 6.541, 7.953], [1.256, 6.54, 7.958], [5.032, -0.002, 7.957], [2.515, 8.718, 7.961], [5.035, 2.909, 8.489], [2.514, 2.906, 8.49], [3.773, 5.087, 8.49], [1.255, 0.722, 8.499], [1.257, 5.086, 8.494], [5.034, 7.266, 8.5], [3.774, 0.726, 8.5], [2.514, 7.264, 8.5], [0.002, 2.905, 9.843], [2.512, 2.904, 9.843], [3.775, 5.089, 9.845], [1.257, 5.083, 9.849], [1.257, 0.722, 9.856], [5.034, 7.261, 9.857], [2.516, 7.261, 9.856], [3.775, 0.725, 9.861], [3.773, 3.629, 10.721], [3.774, 7.988, 10.758], [1.256, 7.987, 10.76], [5.033, 5.803, 10.772], [2.515, 5.804, 10.771], [5.036, 1.458, 10.761], [2.512, 1.458, 10.762], [1.256, 3.634, 10.767], [3.775, 3.737, 13.717], [1.258, 5.194, 14.102], [1.254, 2.271, 13.865], [1.25, -0.536, 13.907], [3.752, 4.399, 16.33], [3.758, 1.314, 15.377], [3.774, 6.806, 13.903], [1.234, 3.061, 16.595], [1.226, 0.247, 16.665], [1.225, 6.031, 16.699]]}, "structure_relaxed_in_r2scan": {"lattice_angstrom": [[5.035, 0.0, 0.0], [0.0, 8.722, 0.0], [-1.296, -2.787, 30.385]], "species": ["Li", "Li", "Li", "Li", "Li", "Li", "Li", "Li", "Li", "O", "O", "O", "O", "O", "O", "O", "O", "C", "C", "C", "C", "C", "C", "C", "C", "C", "C", "C", "C", "C", "C", "C", "C", "C", "C", "C", "C", "C", "C", "C", "C", "C", "C", "C", "C", "C", "C", "C", "C", "C", "C", "C", "C", "C", "C", "C", "C", "C", "C", "C", "C", "C", "C", "C", "C", "C", "C", "C", "C", "C", "C", "C", "C", "C", "C", "C", "C", "C", "C", "C", "C", "C", "C", "C", "C", "C", "C", "C", "C", "C", "C", "C", "C", "C", "C", "C", "C", "C", "C", "C", "C", "C", "C", "C", "C", "C", "C", "C", "C", "C", "C", "C", "C", "C", "C", "C", "C", "C", "C", "C", "C", "C", "C", "C", "C", "C", "C", "C", "C", "C", "C", "C", "C", "C", "C", "C", "C", "C", "C", "C", "C", "C", "C", "C", "C", "C", "C", "C", "C", "C", "C", "C", "C", "C", "C", "C", "C", "C", "C", "C", "C", "O", "O", "O", "O", "O", "O", "O", "O", "Li", "Li", "Li", "Li", "Li", "Li", "Li", "Li", "Li", "Li", "Li", "Li", "Li", "Li", "Li", "Li", "Li", "Li"], "cartesian_positions_angstrom": [[-0.002, 1.441, -13.801], [2.515, -0.002, -10.821], [-0.002, 4.358, -10.843], [1.26, 6.551, -10.817], [3.77, 6.551, -10.817], [2.515, 4.36, -10.799], [3.773, 2.166, -10.813], [1.258, 2.166, -10.813], [5.033, 8.721, -10.826], [1.252, 5.089, -9.867], [3.779, 5.089, -9.866], [-0.003, 7.27, -9.861], [2.515, 7.269, -9.855], [-0.002, 2.906, -9.869], [2.516, 2.901, -9.864], [1.256, 0.721, -9.856], [3.774, 0.721, -9.858], [1.254, 5.089, -8.518], [3.776, 5.087, -8.518], [-0.002, 7.274, -8.516], [2.514, 7.269, -8.51], [-0.002, 2.907, -8.521], [2.515, 2.903, -8.516], [3.776, 0.729, -8.514], [1.255, 0.729, -8.512], [-0.003, 5.818, -7.964], [3.774, 7.998, -7.959], [1.256, 3.634, -7.965], [2.515, 5.812, -7.962], [2.517, 1.452, -7.955], [1.256, 7.998, -7.954], [3.774, 3.632, -7.962], [5.031, 1.456, -7.957], [-0.004, 5.816, -6.431], [3.773, 7.994, -6.431], [1.258, 3.632, -6.434], [2.516, 5.818, -6.429], [2.516, 1.452, -6.427], [3.778, 3.635, -6.431], [1.256, 7.995, -6.426], [5.037, 1.452, -6.429], [1.259, 2.181, -5.906], [2.517, 4.362, -5.915], [-0.005, 8.719, -5.905], [0.001, 4.362, -5.908], [3.776, 2.181, -5.915], [2.517, -0.002, -5.908], [3.774, 6.543, -5.905], [1.255, 6.54, -5.907], [1.258, 2.178, -4.37], [2.516, 4.36, -4.375], [5.037, 4.36, -4.368], [3.777, 2.178, -4.376], [-0.002, -0.001, -4.366], [2.516, 8.72, -4.37], [1.257, 6.538, -4.369], [3.775, 6.541, -4.365], [3.775, 5.083, -3.858], [1.26, 5.084, -3.855], [0.001, 7.266, -3.853], [3.774, 0.729, -3.851], [2.514, 7.266, -3.853], [1.257, 0.728, -3.85], [-0.0, 2.906, -3.854], [2.518, 2.907, -3.857], [3.777, 5.088, -2.313], [1.259, 5.088, -2.313], [0.0, 7.268, -2.313], [3.777, 0.727, -2.313], [2.518, 7.268, -2.313], [1.259, 0.727, -2.313], [0.0, 2.907, -2.313], [2.518, 2.907, -2.313], [0.0, 5.814, -1.799], [2.518, 5.814, -1.799], [1.259, 7.995, -1.799], [0.0, 1.454, -1.799], [3.777, 7.995, -1.799], [2.518, 1.454, -1.799], [1.259, 3.634, -1.799], [3.777, 3.634, -1.799], [0.0, 5.814, -0.257], [2.518, 5.814, -0.257], [1.259, 7.995, -0.257], [0.0, 1.454, -0.257], [3.777, 7.995, -0.257], [2.518, 1.454, -0.257], [1.259, 3.634, -0.257], [3.777, 3.634, -0.257], [1.259, 6.541, 0.257], [3.777, 6.541, 0.257], [2.518, 8.722, 0.257], [1.259, 2.18, 0.257], [0.0, 0.0, 0.257], [3.777, 2.18, 0.257], [2.518, 4.361, 0.257], [0.0, 4.361, 0.257], [1.259, 6.541, 1.799], [3.777, 6.541, 1.799], [2.518, 8.722, 1.799], [1.259, 2.18, 1.799], [0.0, 0.0, 1.799], [3.777, 2.18, 1.799], [2.518, 4.361, 1.799], [0.0, 4.361, 1.799], [2.518, 7.268, 2.313], [0.0, 7.268, 2.313], [3.777, 0.727, 2.313], [2.518, 2.907, 2.313], [1.259, 0.727, 2.313], [0.0, 2.907, 2.313], [3.777, 5.088, 2.313], [1.259, 5.088, 2.313], [2.518, 7.272, 3.854], [-0.0, 7.268, 3.855], [3.774, 0.723, 3.856], [2.516, 2.907, 3.855], [1.26, 0.725, 3.854], [-0.003, 2.902, 3.855], [3.774, 5.085, 3.854], [1.26, 5.088, 3.854], [3.776, 3.631, 4.369], [1.254, 3.632, 4.364], [-0.0, 1.448, 4.369], [1.257, 7.995, 4.372], [2.518, 5.818, 4.369], [3.778, 7.993, 4.374], [2.517, 1.453, 4.371], [-0.002, 5.813, 4.367], [5.031, 1.454, 5.909], [1.258, 3.634, 5.905], [3.773, 3.633, 5.909], [2.524, 5.814, 5.907], [2.512, 1.456, 5.911], [1.258, 7.996, 5.911], [3.779, 7.992, 5.912], [5.037, 5.814, 5.905], [1.253, 2.182, 6.434], [3.772, 2.18, 6.43], [3.78, 6.539, 6.43], [2.52, 0.0, 6.425], [5.034, 4.361, 6.428], [2.516, 4.363, 6.433], [1.262, 6.539, 6.425], [5.035, 0.001, 6.431], [1.259, 2.18, 7.965], [3.776, 2.183, 7.96], [5.034, 4.362, 7.958], [2.519, 4.365, 7.962], [3.776, 6.545, 7.958], [1.262, 6.544, 7.958], [5.034, -0.001, 7.964], [2.519, 8.724, 7.956], [5.034, 2.908, 8.513], [2.519, 2.909, 8.514], [3.778, 5.091, 8.515], [1.26, 0.725, 8.518], [1.257, 5.089, 8.515], [5.037, 7.267, 8.517], [3.776, 0.732, 8.52], [2.518, 7.273, 8.516], [0.001, 2.908, 9.862], [2.519, 2.909, 9.862], [3.778, 5.093, 9.86], [1.26, 5.09, 9.862], [1.26, 0.72, 9.867], [5.037, 7.263, 9.862], [2.518, 7.263, 9.862], [3.778, 0.724, 9.87], [3.778, 3.645, 10.802], [3.777, 7.987, 10.816], [1.26, 7.98, 10.816], [5.037, 5.81, 10.83], [2.518, 5.81, 10.83], [5.038, 1.457, 10.819], [2.517, 1.457, 10.819], [1.26, 3.642, 10.822], [3.779, 3.792, 13.718], [1.261, 5.201, 13.841], [1.252, 2.26, 13.853], [1.255, -0.537, 13.988], [3.743, 4.419, 16.508], [3.757, 1.305, 15.376], [3.776, 6.787, 13.871], [1.229, 3.042, 16.534], [1.228, 0.212, 16.71], [1.221, 6.001, 16.558]]}}, {"contact_face": "(211)", "contact_strains_percent": [2.4, -3.4], "area_angstrom2": 43.9, "formula": "C160Li27O16", "electron_barrier_eV": 4.35, "hole_barrier_eV": 0.95, "interface_energy_J_per_m2": -6.98, "k_mesh": [6, 4, 1], "largest_force_eV_per_angstrom": 0.239, "relaxation_settled": true, "thickest_mixed_layer_angstrom": 0.0, "contact_atoms": 27, "contact_atoms_over_3.6_angstrom_from_the_semiconductors": 11, "structure_from_the_learned_potential": {"lattice_angstrom": [[5.035, 0.0, 0.0], [0.0, 8.722, 0.0], [-2.586, 2.066, 32.416]], "species": ["Li", "Li", "Li", "Li", "Li", "Li", "Li", "Li", "Li", "O", "O", "O", "O", "O", "O", "O", "O", "C", "C", "C", "C", "C", "C", "C", "C", "C", "C", "C", "C", "C", "C", "C", "C", "C", "C", "C", "C", "C", "C", "C", "C", "C", "C", "C", "C", "C", "C", "C", "C", "C", "C", "C", "C", "C", "C", "C", "C", "C", "C", "C", "C", "C", "C", "C", "C", "C", "C", "C", "C", "C", "C", "C", "C", "C", "C", "C", "C", "C", "C", "C", "C", "C", "C", "C", "C", "C", "C", "C", "C", "C", "C", "C", "C", "C", "C", "C", "C", "C", "C", "C", "C", "C", "C", "C", "C", "C", "C", "C", "C", "C", "C", "C", "C", "C", "C", "C", "C", "C", "C", "C", "C", "C", "C", "C", "C", "C", "C", "C", "C", "C", "C", "C", "C", "C", "C", "C", "C", "C", "C", "C", "C", "C", "C", "C", "C", "C", "C", "C", "C", "C", "C", "C", "C", "C", "C", "C", "C", "C", "C", "C", "C", "C", "C", "C", "C", "C", "C", "C", "C", "C", "C", "C", "C", "C", "C", "C", "C", "O", "O", "O", "O", "O", "O", "O", "O", "Li", "Li", "Li", "Li", "Li", "Li", "Li", "Li", "Li", "Li", "Li", "Li", "Li", "Li", "Li", "Li", "Li", "Li"], "cartesian_positions_angstrom": [[3.796, 3.633, -15.823], [1.259, 3.636, -12.813], [0.0, 5.81, -12.82], [0.004, 1.461, -12.801], [2.518, 5.811, -12.821], [2.514, 1.46, -12.802], [3.776, 7.987, -12.811], [1.258, 7.996, -12.786], [3.775, 3.632, -12.786], [3.777, 6.538, -11.906], [5.033, 0.002, -11.905], [2.52, 0.002, -11.905], [1.26, 6.538, -11.906], [3.776, 2.179, -11.896], [1.259, 2.185, -11.897], [2.516, 4.363, -11.899], [0.002, 4.362, -11.898], [3.779, 6.54, -10.551], [0.002, 0.004, -10.546], [2.519, 0.005, -10.547], [1.262, 6.542, -10.549], [1.257, 2.184, -10.541], [-0.0, 4.362, -10.544], [2.518, 4.361, -10.544], [3.774, 2.181, -10.541], [0.001, 7.27, -10.006], [2.521, 7.271, -10.008], [3.777, 0.728, -10.006], [3.776, 5.089, -10.004], [1.26, 0.731, -10.004], [5.031, 2.909, -10.003], [1.258, 5.089, -10.006], [2.516, 2.908, -10.002], [1.259, 0.724, -8.479], [5.036, 7.265, -8.479], [2.521, 7.266, -8.48], [2.519, 2.906, -8.477], [-0.0, 2.907, -8.476], [3.778, 5.085, -8.479], [3.778, 0.724, -8.478], [1.262, 5.088, -8.48], [2.518, 1.451, -7.958], [3.777, 3.634, -7.955], [1.262, 7.991, -7.96], [3.779, 7.992, -7.956], [0.002, 1.453, -7.958], [0.002, 5.811, -7.958], [2.521, 5.813, -7.957], [1.26, 3.635, -7.958], [3.782, 3.63, -6.417], [2.522, 1.45, -6.418], [0.005, 5.812, -6.42], [1.262, 7.991, -6.419], [2.522, 5.809, -6.418], [5.036, 1.449, -6.419], [3.778, 7.992, -6.419], [1.263, 3.628, -6.421], [3.779, 2.177, -5.904], [3.781, 6.538, -5.904], [0.006, 4.358, -5.906], [1.264, 6.537, -5.905], [2.521, 4.355, -5.904], [2.521, -0.003, -5.907], [5.037, 8.716, -5.905], [1.262, 2.175, -5.907], [3.778, 2.178, -4.364], [2.518, 4.361, -4.366], [3.78, 6.541, -4.362], [5.037, 4.36, -4.367], [1.261, 6.54, -4.366], [2.521, -0.002, -4.367], [0.003, -0.002, -4.366], [1.261, 2.18, -4.367], [3.778, 5.085, -3.854], [1.26, 5.087, -3.852], [0.004, 7.267, -3.852], [3.78, 0.723, -3.852], [2.52, 7.266, -3.852], [1.262, 0.726, -3.855], [0.003, 2.907, -3.853], [2.519, 2.907, -3.853], [3.777, 5.088, -2.313], [1.259, 5.088, -2.313], [0.0, 7.268, -2.313], [3.777, 0.727, -2.313], [2.518, 7.268, -2.313], [1.259, 0.727, -2.313], [0.0, 2.907, -2.313], [2.518, 2.907, -2.313], [0.0, 5.814, -1.799], [2.518, 5.814, -1.799], [1.259, 7.995, -1.799], [0.0, 1.454, -1.799], [3.777, 7.995, -1.799], [2.518, 1.454, -1.799], [1.259, 3.634, -1.799], [3.777, 3.634, -1.799], [0.0, 5.814, -0.257], [2.518, 5.814, -0.257], [1.259, 7.995, -0.257], [0.0, 1.454, -0.257], [3.777, 7.995, -0.257], [2.518, 1.454, -0.257], [1.259, 3.634, -0.257], [3.777, 3.634, -0.257], [1.259, 6.541, 0.257], [3.777, 6.541, 0.257], [2.518, 8.722, 0.257], [1.259, 2.18, 0.257], [0.0, 0.0, 0.257], [3.777, 2.18, 0.257], [2.518, 4.361, 0.257], [0.0, 4.361, 0.257], [1.259, 6.541, 1.799], [3.777, 6.541, 1.799], [2.518, 8.722, 1.799], [1.259, 2.18, 1.799], [0.0, 0.0, 1.799], [3.777, 2.18, 1.799], [2.518, 4.361, 1.799], [0.0, 4.361, 1.799], [2.518, 7.268, 2.313], [0.0, 7.268, 2.313], [3.777, 0.727, 2.313], [2.518, 2.907, 2.313], [1.259, 0.727, 2.313], [0.0, 2.907, 2.313], [3.777, 5.088, 2.313], [1.259, 5.088, 2.313], [2.517, 7.268, 3.852], [0.001, 7.268, 3.852], [3.773, 0.728, 3.852], [2.518, 2.906, 3.854], [1.256, 0.727, 3.852], [0.001, 2.907, 3.854], [3.773, 5.088, 3.853], [1.255, 5.087, 3.854], [-0.003, 1.454, 4.368], [3.777, 7.995, 4.367], [1.26, 3.633, 4.37], [5.032, 5.815, 4.369], [1.259, 7.996, 4.37], [2.514, 5.814, 4.369], [2.514, 1.454, 4.371], [3.777, 3.634, 4.367], [5.036, 1.455, 5.906], [3.777, 7.996, 5.905], [1.258, 3.634, 5.909], [1.261, 7.995, 5.907], [5.036, 5.814, 5.908], [3.776, 3.634, 5.907], [2.519, 1.456, 5.908], [2.518, 5.814, 5.909], [2.517, 4.36, 6.429], [3.777, 6.542, 6.426], [2.519, 8.723, 6.428], [5.037, 8.722, 6.426], [1.259, 2.181, 6.429], [3.778, 2.182, 6.429], [-0.001, 4.36, 6.43], [1.259, 6.541, 6.43], [2.518, 8.723, 7.954], [3.778, 6.542, 7.954], [2.516, 4.359, 7.959], [5.036, 8.722, 7.952], [3.781, 2.182, 7.959], [1.26, 2.18, 7.958], [5.033, 4.363, 7.959], [1.261, 6.542, 7.961], [3.778, 0.728, 8.492], [1.259, 0.726, 8.495], [5.039, 2.911, 8.499], [2.519, 2.907, 8.498], [2.52, 7.27, 8.499], [5.036, 7.269, 8.498], [3.774, 5.089, 8.495], [1.258, 5.086, 8.507], [3.777, 0.721, 9.844], [5.042, 2.907, 9.855], [1.26, 0.722, 9.851], [2.512, 2.907, 9.854], [3.777, 5.09, 9.851], [2.521, 7.268, 9.856], [5.034, 7.268, 9.855], [1.259, 5.084, 9.867], [1.259, 7.988, 10.765], [5.026, 1.445, 10.748], [2.526, 1.445, 10.749], [3.775, 3.63, 10.745], [2.523, 5.823, 10.764], [5.028, 5.822, 10.764], [1.259, 3.627, 10.807], [3.777, 8.001, 10.768], [1.237, 0.71, 13.572], [3.75, 8.014, 13.776], [3.754, 2.17, 13.842], [3.749, 5.036, 13.982], [1.21, 8.768, 16.236], [1.23, 3.278, 14.981], [1.232, 6.453, 13.852], [3.726, 1.327, 16.542], [3.74, 4.085, 16.63], [3.73, 7.067, 16.47]]}, "structure_relaxed_in_r2scan": {"lattice_angstrom": [[5.035, 0.0, 0.0], [0.0, 8.722, 0.0], [-2.592, 2.079, 32.306]], "species": ["Li", "Li", "Li", "Li", "Li", "Li", "Li", "Li", "Li", "O", "O", "O", "O", "O", "O", "O", "O", "C", "C", "C", "C", "C", "C", "C", "C", "C", "C", "C", "C", "C", "C", "C", "C", "C", "C", "C", "C", "C", "C", "C", "C", "C", "C", "C", "C", "C", "C", "C", "C", "C", "C", "C", "C", "C", "C", "C", "C", "C", "C", "C", "C", "C", "C", "C", "C", "C", "C", "C", "C", "C", "C", "C", "C", "C", "C", "C", "C", "C", "C", "C", "C", "C", "C", "C", "C", "C", "C", "C", "C", "C", "C", "C", "C", "C", "C", "C", "C", "C", "C", "C", "C", "C", "C", "C", "C", "C", "C", "C", "C", "C", "C", "C", "C", "C", "C", "C", "C", "C", "C", "C", "C", "C", "C", "C", "C", "C", "C", "C", "C", "C", "C", "C", "C", "C", "C", "C", "C", "C", "C", "C", "C", "C", "C", "C", "C", "C", "C", "C", "C", "C", "C", "C", "C", "C", "C", "C", "C", "C", "C", "C", "C", "C", "C", "C", "C", "C", "C", "C", "C", "C", "C", "C", "C", "C", "C", "C", "C", "O", "O", "O", "O", "O", "O", "O", "O", "Li", "Li", "Li", "Li", "Li", "Li", "Li", "Li", "Li", "Li", "Li", "Li", "Li", "Li", "Li", "Li", "Li", "Li"], "cartesian_positions_angstrom": [[3.788, 3.734, -15.804], [1.258, 3.649, -12.867], [0.003, 5.812, -12.883], [-0.006, 1.457, -12.876], [2.513, 5.812, -12.883], [2.523, 1.457, -12.873], [3.776, 7.994, -12.879], [1.259, 7.984, -12.858], [3.776, 3.654, -12.86], [3.776, 6.542, -11.922], [5.034, 0.003, -11.922], [2.519, 0.002, -11.92], [1.258, 6.538, -11.911], [3.777, 2.188, -11.917], [1.259, 2.187, -11.921], [2.517, 4.368, -11.908], [0.0, 4.368, -11.906], [3.775, 6.543, -10.571], [-0.0, -0.002, -10.572], [2.518, -0.002, -10.57], [1.255, 6.538, -10.565], [1.259, 2.18, -10.572], [-0.002, 4.36, -10.562], [2.518, 4.359, -10.564], [3.778, 2.182, -10.568], [-0.002, 7.268, -10.014], [2.515, 7.266, -10.014], [3.777, 0.726, -10.017], [3.776, 5.09, -10.012], [1.259, 0.726, -10.021], [5.036, 2.906, -10.013], [1.259, 5.086, -10.007], [2.517, 2.905, -10.013], [1.261, 0.726, -8.488], [5.037, 7.268, -8.485], [2.515, 7.265, -8.486], [2.518, 2.906, -8.484], [0.002, 2.905, -8.486], [3.774, 5.088, -8.485], [3.778, 0.729, -8.487], [1.258, 5.085, -8.481], [2.519, 1.454, -7.963], [3.778, 3.633, -7.965], [1.26, 7.995, -7.964], [3.774, 7.994, -7.97], [0.002, 1.453, -7.964], [-0.002, 5.813, -7.964], [2.516, 5.813, -7.963], [1.258, 3.632, -7.957], [3.776, 3.638, -6.426], [2.52, 1.453, -6.422], [-0.001, 5.811, -6.427], [1.261, 7.989, -6.426], [2.515, 5.812, -6.426], [5.042, 1.452, -6.424], [3.781, 7.99, -6.427], [1.256, 3.634, -6.419], [3.782, 2.184, -5.91], [3.775, 6.535, -5.913], [-0.001, 4.361, -5.904], [1.257, 6.535, -5.911], [2.516, 4.36, -5.906], [2.52, -0.004, -5.912], [5.04, 8.718, -5.911], [1.262, 2.182, -5.906], [3.778, 2.179, -4.368], [2.522, 4.36, -4.366], [3.776, 6.539, -4.37], [5.038, 4.355, -4.365], [1.259, 6.541, -4.37], [2.516, 0.003, -4.369], [-0.001, 0.002, -4.368], [1.262, 2.181, -4.367], [3.781, 5.085, -3.854], [1.26, 5.086, -3.856], [-0.0, 7.268, -3.855], [3.775, 0.728, -3.852], [2.517, 7.27, -3.855], [1.257, 0.729, -3.852], [0.002, 2.902, -3.853], [2.521, 2.907, -3.854], [3.777, 5.088, -2.313], [1.259, 5.088, -2.313], [0.0, 7.268, -2.313], [3.777, 0.727, -2.313], [2.518, 7.268, -2.313], [1.259, 0.727, -2.313], [0.0, 2.907, -2.313], [2.518, 2.907, -2.313], [0.0, 5.814, -1.799], [2.518, 5.814, -1.799], [1.259, 7.995, -1.799], [0.0, 1.454, -1.799], [3.777, 7.995, -1.799], [2.518, 1.454, -1.799], [1.259, 3.634, -1.799], [3.777, 3.634, -1.799], [0.0, 5.814, -0.257], [2.518, 5.814, -0.257], [1.259, 7.995, -0.257], [0.0, 1.454, -0.257], [3.777, 7.995, -0.257], [2.518, 1.454, -0.257], [1.259, 3.634, -0.257], [3.777, 3.634, -0.257], [1.259, 6.541, 0.257], [3.777, 6.541, 0.257], [2.518, 8.722, 0.257], [1.259, 2.18, 0.257], [0.0, 0.0, 0.257], [3.777, 2.18, 0.257], [2.518, 4.361, 0.257], [0.0, 4.361, 0.257], [1.259, 6.541, 1.799], [3.777, 6.541, 1.799], [2.518, 8.722, 1.799], [1.259, 2.18, 1.799], [0.0, 0.0, 1.799], [3.777, 2.18, 1.799], [2.518, 4.361, 1.799], [0.0, 4.361, 1.799], [2.518, 7.268, 2.313], [0.0, 7.268, 2.313], [3.777, 0.727, 2.313], [2.518, 2.907, 2.313], [1.259, 0.727, 2.313], [0.0, 2.907, 2.313], [3.777, 5.088, 2.313], [1.259, 5.088, 2.313], [2.523, 7.268, 3.856], [0.002, 7.266, 3.857], [3.78, 0.728, 3.856], [2.523, 2.909, 3.852], [1.261, 0.727, 3.855], [0.003, 2.905, 3.852], [3.78, 5.086, 3.853], [1.262, 5.083, 3.853], [0.003, 1.454, 4.373], [3.781, 7.996, 4.372], [1.263, 3.631, 4.369], [5.04, 5.811, 4.371], [1.262, 7.993, 4.37], [2.52, 5.812, 4.367], [2.52, 1.456, 4.368], [3.782, 3.634, 4.371], [5.035, 1.452, 5.911], [3.779, 7.996, 5.911], [1.262, 3.631, 5.907], [1.262, 7.994, 5.91], [5.036, 5.812, 5.911], [3.778, 3.633, 5.909], [2.52, 1.455, 5.907], [2.521, 5.813, 5.907], [2.519, 4.359, 6.43], [3.778, 6.542, 6.43], [2.52, 8.724, 6.428], [5.039, 8.72, 6.43], [1.26, 2.178, 6.427], [3.778, 2.182, 6.43], [0.003, 4.358, 6.428], [1.261, 6.538, 6.427], [2.515, 8.723, 7.955], [3.775, 6.541, 7.958], [2.514, 4.358, 7.961], [5.034, 8.718, 7.956], [3.777, 2.176, 7.958], [1.259, 2.177, 7.957], [5.034, 4.358, 7.959], [1.261, 6.541, 7.956], [3.776, 0.722, 8.506], [1.255, 0.724, 8.51], [5.037, 2.904, 8.515], [2.517, 2.904, 8.516], [2.517, 7.27, 8.507], [5.036, 7.265, 8.508], [3.775, 5.087, 8.511], [1.256, 5.088, 8.516], [3.776, 0.723, 9.85], [5.039, 2.907, 9.864], [1.258, 0.725, 9.857], [2.513, 2.907, 9.866], [3.776, 5.091, 9.86], [2.517, 7.272, 9.852], [5.034, 7.272, 9.853], [1.258, 5.087, 9.867], [1.258, 7.992, 10.818], [5.029, 1.443, 10.808], [2.522, 1.442, 10.808], [3.776, 3.637, 10.803], [2.522, 5.828, 10.815], [5.029, 5.828, 10.815], [1.258, 3.634, 10.839], [3.776, 7.996, 10.816], [1.237, 0.667, 13.697], [3.756, 7.984, 13.808], [3.745, 2.208, 13.792], [3.75, 5.015, 13.883], [1.193, 8.739, 16.491], [1.218, 3.212, 15.232], [1.236, 6.423, 13.819], [3.714, 1.402, 16.442], [3.721, 4.246, 16.592], [3.709, 7.173, 16.445]]}}, {"contact_face": "(110)", "contact_strains_percent": [1.1, -4.7], "area_angstrom2": 49.4, "formula": "C198Li33O18", "electron_barrier_eV": 4.26, "hole_barrier_eV": 1.04, "interface_energy_J_per_m2": -6.88, "k_mesh": [4, 4, 1], "largest_force_eV_per_angstrom": 0.24, "relaxation_settled": true, "thickest_mixed_layer_angstrom": 0.0, "contact_atoms": 33, "contact_atoms_over_3.6_angstrom_from_the_semiconductors": 15, "structure_from_the_learned_potential": {"lattice_angstrom": [[-1.259, 6.541, 0.0], [-7.553, 0.0, 0.0], [3.141, 0.092, 36.807]], "species": ["Li", "Li", "Li", "Li", "Li", "Li", "Li", "Li", "Li", "Li", "Li", "Li", "O", "O", "O", "O", "O", "O", "O", "O", "O", "C", "C", "C", "C", "C", "C", "C", "C", "C", "C", "C", "C", "C", "C", "C", "C", "C", "C", "C", "C", "C", "C", "C", "C", "C", "C", "C", "C", "C", "C", "C", "C", "C", "C", "C", "C", "C", "C", "C", "C", "C", "C", "C", "C", "C", "C", "C", "C", "C", "C", "C", "C", "C", "C", "C", "C", "C", "C", "C", "C", "C", "C", "C", "C", "C", "C", "C", "C", "C", "C", "C", "C", "C", "C", "C", "C", "C", "C", "C", "C", "C", "C", "C", "C", "C", "C", "C", "C", "C", "C", "C", "C", "C", "C", "C", "C", "C", "C", "C", "C", "C", "C", "C", "C", "C", "C", "C", "C", "C", "C", "C", "C", "C", "C", "C", "C", "C", "C", "C", "C", "C", "C", "C", "C", "C", "C", "C", "C", "C", "C", "C", "C", "C", "C", "C", "C", "C", "C", "C", "C", "C", "C", "C", "C", "C", "C", "C", "C", "C", "C", "C", "C", "C", "C", "C", "C", "C", "C", "C", "C", "C", "C", "C", "C", "C", "C", "C", "C", "C", "C", "C", "C", "C", "C", "C", "C", "C", "C", "C", "C", "C", "C", "C", "C", "C", "C", "C", "C", "C", "C", "C", "C", "C", "C", "C", "C", "C", "C", "O", "O", "O", "O", "O", "O", "O", "O", "O", "Li", "Li", "Li", "Li", "Li", "Li", "Li", "Li", "Li", "Li", "Li", "Li", "Li", "Li", "Li", "Li", "Li", "Li", "Li", "Li", "Li"], "cartesian_positions_angstrom": [[-3.446, 1.017, -16.025], [-7.52, 2.183, -15.993], [-7.146, 5.555, -15.978], [-5.044, 1.439, -12.802], [-1.241, 3.625, -12.798], [-7.547, 1.449, -12.782], [-6.308, 3.636, -12.795], [-5.053, 5.826, -12.795], [-3.781, 3.622, -12.771], [-2.511, 5.823, -12.786], [-7.544, 5.809, -12.767], [-2.521, 1.45, -12.789], [-2.514, 4.358, -11.915], [-5.041, 4.363, -11.91], [-1.259, 2.176, -11.903], [-6.292, 2.18, -11.898], [-3.78, 6.54, -11.903], [-8.809, 6.54, -11.898], [-7.554, 4.356, -11.885], [-3.782, 2.176, -11.897], [-5.036, 0.002, -11.889], [-1.258, 2.178, -10.544], [-2.514, 4.361, -10.552], [-5.036, 4.361, -10.548], [-6.292, 2.18, -10.541], [-3.779, 6.54, -10.543], [-7.551, 4.358, -10.532], [-3.777, 2.18, -10.542], [-1.257, 6.54, -10.542], [-5.036, 0.002, -10.536], [-7.552, 2.904, -10.001], [-1.258, 5.088, -10.004], [-3.775, 5.085, -10.013], [-2.516, 2.907, -10.011], [-5.036, 2.907, -10.006], [-6.296, 0.726, -10.001], [-1.26, 0.725, -10.007], [-6.292, 5.087, -10.001], [-3.778, 0.728, -10.002], [-3.776, 5.086, -8.483], [-6.294, 0.726, -8.476], [-1.261, 0.725, -8.479], [-5.038, 2.908, -8.479], [-3.777, 0.723, -8.478], [-1.259, 5.088, -8.478], [-6.292, 5.088, -8.476], [-7.552, 2.905, -8.474], [-2.518, 2.906, -8.482], [-6.294, 3.635, -7.954], [-5.034, 5.812, -7.957], [-2.52, 1.452, -7.956], [-3.778, 3.634, -7.958], [-2.517, 5.812, -7.958], [-7.553, 1.451, -7.956], [-1.26, 3.634, -7.957], [-7.553, 5.811, -7.955], [-5.036, 1.453, -7.957], [-2.518, 1.453, -6.418], [-7.549, 5.815, -6.418], [-6.293, 3.634, -6.416], [-3.777, 3.634, -6.419], [-7.552, 1.452, -6.419], [-5.032, 5.814, -6.419], [-2.518, 5.812, -6.418], [-1.258, 3.634, -6.418], [-5.034, 1.453, -6.419], [-3.777, 2.181, -5.906], [-2.516, -0.001, -5.904], [-6.293, 2.179, -5.907], [-1.259, 2.179, -5.906], [-2.519, 4.359, -5.904], [-5.035, 4.362, -5.906], [-8.812, 6.541, -5.905], [-7.552, 4.36, -5.905], [-5.032, -0.001, -5.907], [-1.256, 2.18, -4.366], [-3.774, 2.182, -4.367], [-6.292, 2.182, -4.368], [-5.031, 4.362, -4.365], [-7.552, -0.001, -4.365], [-3.777, 6.542, -4.364], [-2.516, 4.362, -4.364], [-6.294, 6.539, -4.368], [-7.549, 4.362, -4.366], [-5.034, 2.908, -3.854], [-6.29, 5.088, -3.855], [-6.293, 0.727, -3.858], [-2.515, 2.908, -3.856], [-3.773, 5.089, -3.852], [-3.777, 0.727, -3.854], [-7.55, 2.906, -3.854], [-1.256, 5.088, -3.853], [-1.257, 0.727, -3.856], [-5.036, 2.907, -2.313], [-6.294, 5.088, -2.313], [-6.294, 0.727, -2.313], [-2.518, 2.907, -2.313], [-3.777, 5.088, -2.313], [-3.777, 0.727, -2.313], [-7.553, 2.907, -2.313], [-1.259, 5.088, -2.313], [-1.259, 0.727, -2.313], [-3.777, 3.634, -1.799], [-5.036, 5.814, -1.799], [-5.036, 1.454, -1.799], [-1.259, 3.634, -1.799], [-2.518, 5.814, -1.799], [-2.518, 1.454, -1.799], [-6.294, 3.634, -1.799], [-7.553, 5.814, -1.799], [-7.553, 1.454, -1.799], [-3.777, 3.634, -0.257], [-5.036, 5.814, -0.257], [-5.036, 1.454, -0.257], [-1.259, 3.634, -0.257], [-2.518, 5.814, -0.257], [-2.518, 1.454, -0.257], [-6.294, 3.634, -0.257], [-7.553, 5.814, -0.257], [-7.553, 1.454, -0.257], [-2.518, 4.361, 0.257], [-3.777, 6.541, 0.257], [-3.777, 2.18, 0.257], [-7.553, 4.361, 0.257], [-1.259, 6.541, 0.257], [-1.259, 2.18, 0.257], [-5.036, 4.361, 0.257], [-6.294, 6.541, 0.257], [-6.294, 2.18, 0.257], [-2.518, 4.361, 1.799], [-3.777, 6.541, 1.799], [-3.777, 2.18, 1.799], [-7.553, 4.361, 1.799], [-1.259, 6.541, 1.799], [-1.259, 2.18, 1.799], [-5.036, 4.361, 1.799], [-6.294, 6.541, 1.799], [-6.294, 2.18, 1.799], [-1.259, 5.088, 2.313], [-1.259, 0.727, 2.313], [-2.518, 2.907, 2.313], [-6.294, 5.088, 2.313], [-6.294, 0.727, 2.313], [-7.553, 2.907, 2.313], [-3.777, 5.088, 2.313], [-3.777, 0.727, 2.313], [-5.036, 2.907, 2.313], [-1.258, 5.086, 3.853], [-1.259, 0.728, 3.854], [-2.518, 2.908, 3.854], [-6.295, 5.089, 3.854], [-6.295, 0.727, 3.853], [-7.553, 2.908, 3.854], [-3.777, 5.086, 3.854], [-3.776, 0.728, 3.854], [-5.035, 2.908, 3.853], [-1.259, 3.633, 4.368], [-6.293, 3.635, 4.367], [-3.777, 3.633, 4.367], [-5.037, 1.454, 4.367], [-2.517, 5.814, 4.365], [-2.518, 1.455, 4.369], [-7.554, 5.815, 4.367], [-7.552, 1.455, 4.369], [-5.035, 5.815, 4.369], [-1.259, 3.635, 5.907], [-3.778, 3.634, 5.908], [-6.293, 3.635, 5.908], [-7.553, 1.453, 5.908], [-5.036, 1.455, 5.907], [-7.553, 5.816, 5.908], [-5.035, 5.817, 5.909], [-2.518, 5.815, 5.905], [-2.518, 1.456, 5.908], [-5.036, 0.002, 6.424], [-3.776, 6.543, 6.423], [-7.553, -0.001, 6.424], [-6.295, 2.18, 6.422], [-7.553, 4.361, 6.423], [-5.036, 4.363, 6.424], [-2.518, 4.361, 6.422], [-3.778, 2.18, 6.423], [-1.258, 2.181, 6.423], [-2.516, 0.002, 7.962], [-5.036, -0.001, 7.963], [-6.294, 2.182, 7.961], [-8.812, 6.543, 7.962], [-7.553, 4.362, 7.962], [-5.037, 4.363, 7.963], [-2.517, 4.363, 7.961], [-3.778, 2.181, 7.961], [-1.258, 2.183, 7.962], [-6.294, 0.728, 8.484], [-2.519, 2.908, 8.482], [-7.551, 2.907, 8.484], [-5.036, 2.908, 8.484], [-3.777, 0.728, 8.484], [-1.258, 0.729, 8.485], [-3.777, 5.09, 8.484], [-1.259, 5.09, 8.485], [-6.295, 5.088, 8.487], [-2.518, 2.908, 10.008], [-6.294, 0.73, 10.012], [-7.552, 2.909, 10.011], [-3.776, 0.729, 10.009], [-5.035, 2.909, 10.011], [-3.776, 5.091, 10.01], [-1.258, 0.73, 10.012], [-1.258, 5.09, 10.011], [-6.294, 5.091, 10.014], [-2.517, 5.817, 10.551], [-7.553, 5.818, 10.55], [-3.776, 3.637, 10.546], [-1.258, 3.636, 10.547], [-2.518, 1.456, 10.548], [-5.035, 1.455, 10.549], [-7.552, 1.455, 10.556], [-6.294, 3.636, 10.553], [-5.035, 5.817, 10.55], [-2.518, 5.815, 11.908], [-2.515, 1.455, 11.903], [-1.257, 3.635, 11.902], [-7.552, 5.815, 11.906], [-3.778, 3.635, 11.902], [-7.554, 1.454, 11.914], [-5.038, 1.453, 11.905], [-5.034, 5.814, 11.908], [-6.294, 3.632, 11.91], [-2.526, 4.358, 12.802], [-3.769, 2.18, 12.793], [-7.556, -0.007, 12.821], [-5.032, 0.004, 12.817], [-1.265, 2.194, 12.818], [-2.516, 0.006, 12.816], [-7.556, 4.368, 12.824], [-6.296, 2.177, 12.83], [-5.034, 4.353, 12.821], [-4.624, 5.678, 15.821], [-7.416, 6.572, 16.137], [-1.293, 1.323, 15.977], [-4.098, 2.3, 15.86], [-6.812, 3.574, 16.179], [-2.044, 4.461, 15.907], [-3.663, 0.657, 18.309], [-6.353, 1.816, 18.422], [-1.696, 2.896, 18.604], [-4.395, 4.022, 18.218], [-6.998, 5.103, 19.303], [-2.179, 6.095, 18.314]]}, "structure_relaxed_in_r2scan": {"lattice_angstrom": [[-1.259, 6.541, 0.0], [-7.553, 0.0, 0.0], [3.031, 0.106, 35.943]], "species": ["Li", "Li", "Li", "Li", "Li", "Li", "Li", "Li", "Li", "Li", "Li", "Li", "O", "O", "O", "O", "O", "O", "O", "O", "O", "C", "C", "C", "C", "C", "C", "C", "C", "C", "C", "C", "C", "C", "C", "C", "C", "C", "C", "C", "C", "C", "C", "C", "C", "C", "C", "C", "C", "C", "C", "C", "C", "C", "C", "C", "C", "C", "C", "C", "C", "C", "C", "C", "C", "C", "C", "C", "C", "C", "C", "C", "C", "C", "C", "C", "C", "C", "C", "C", "C", "C", "C", "C", "C", "C", "C", "C", "C", "C", "C", "C", "C", "C", "C", "C", "C", "C", "C", "C", "C", "C", "C", "C", "C", "C", "C", "C", "C", "C", "C", "C", "C", "C", "C", "C", "C", "C", "C", "C", "C", "C", "C", "C", "C", "C", "C", "C", "C", "C", "C", "C", "C", "C", "C", "C", "C", "C", "C", "C", "C", "C", "C", "C", "C", "C", "C", "C", "C", "C", "C", "C", "C", "C", "C", "C", "C", "C", "C", "C", "C", "C", "C", "C", "C", "C", "C", "C", "C", "C", "C", "C", "C", "C", "C", "C", "C", "C", "C", "C", "C", "C", "C", "C", "C", "C", "C", "C", "C", "C", "C", "C", "C", "C", "C", "C", "C", "C", "C", "C", "C", "C", "C", "C", "C", "C", "C", "C", "C", "C", "C", "C", "C", "C", "C", "C", "C", "C", "C", "O", "O", "O", "O", "O", "O", "O", "O", "O", "Li", "Li", "Li", "Li", "Li", "Li", "Li", "Li", "Li", "Li", "Li", "Li", "Li", "Li", "Li", "Li", "Li", "Li", "Li", "Li", "Li"], "cartesian_positions_angstrom": [[-3.522, 1.192, -15.567], [-7.402, 2.013, -15.58], [-6.512, 5.148, -15.631], [-5.037, 1.452, -12.852], [-1.253, 3.634, -12.865], [-7.553, 1.448, -12.817], [-6.283, 3.636, -12.848], [-5.026, 5.817, -12.852], [-3.78, 3.636, -12.871], [-2.518, 5.825, -12.848], [-7.565, 5.819, -12.85], [-2.5, 1.459, -12.832], [-2.513, 4.363, -11.927], [-5.027, 4.364, -11.92], [-1.251, 2.19, -11.913], [-6.288, 2.184, -11.92], [-3.772, 6.547, -11.917], [-8.811, 6.54, -11.91], [-7.547, 4.362, -11.917], [-3.773, 2.185, -11.923], [-5.03, 0.0, -11.92], [-1.26, 2.18, -10.561], [-2.521, 4.357, -10.572], [-5.033, 4.358, -10.57], [-6.293, 2.178, -10.569], [-3.778, 6.537, -10.566], [-7.552, 4.357, -10.567], [-3.777, 2.177, -10.57], [-1.259, 6.535, -10.559], [-5.034, -0.005, -10.57], [-7.546, 2.909, -10.016], [-1.256, 5.085, -10.013], [-3.775, 5.091, -10.013], [-2.517, 2.91, -10.013], [-5.033, 2.909, -10.016], [-6.287, 0.732, -10.015], [-1.258, 0.728, -10.011], [-6.29, 5.09, -10.018], [-3.774, 0.728, -10.014], [-3.775, 5.09, -8.485], [-6.292, 0.727, -8.483], [-1.259, 0.727, -8.481], [-5.032, 2.906, -8.485], [-3.774, 0.732, -8.484], [-1.258, 5.086, -8.482], [-6.294, 5.088, -8.486], [-7.552, 2.908, -8.486], [-2.516, 2.91, -8.483], [-6.289, 3.633, -7.962], [-5.032, 5.818, -7.966], [-2.515, 1.457, -7.963], [-3.774, 3.636, -7.969], [-2.516, 5.812, -7.965], [-7.551, 1.452, -7.964], [-1.257, 3.632, -7.965], [-7.553, 5.815, -7.966], [-5.032, 1.454, -7.966], [-2.518, 1.452, -6.426], [-7.553, 5.812, -6.427], [-6.292, 3.635, -6.421], [-3.779, 3.634, -6.429], [-7.553, 1.454, -6.424], [-5.035, 5.818, -6.426], [-2.519, 5.815, -6.428], [-1.256, 3.634, -6.427], [-5.033, 1.454, -6.427], [-3.774, 2.18, -5.908], [-2.516, -0.0, -5.911], [-6.293, 2.179, -5.907], [-1.26, 2.18, -5.914], [-2.517, 4.359, -5.913], [-5.034, 4.366, -5.908], [-8.812, 6.538, -5.912], [-7.552, 4.36, -5.912], [-5.036, -0.001, -5.91], [-1.263, 2.182, -4.374], [-3.779, 2.183, -4.366], [-6.29, 2.179, -4.366], [-5.038, 4.358, -4.367], [-7.548, -0.003, -4.37], [-3.777, 6.541, -4.371], [-2.521, 4.362, -4.37], [-6.298, 6.543, -4.369], [-7.551, 4.358, -4.374], [-5.036, 2.908, -3.85], [-6.296, 5.088, -3.855], [-6.294, 0.726, -3.85], [-2.518, 2.908, -3.852], [-3.781, 5.089, -3.854], [-3.777, 0.726, -3.856], [-7.554, 2.904, -3.856], [-1.256, 5.083, -3.855], [-1.257, 0.727, -3.858], [-5.036, 2.907, -2.313], [-6.294, 5.088, -2.313], [-6.294, 0.727, -2.313], [-2.518, 2.907, -2.313], [-3.777, 5.088, -2.313], [-3.777, 0.727, -2.313], [-7.553, 2.907, -2.313], [-1.259, 5.088, -2.313], [-1.259, 0.727, -2.313], [-3.777, 3.634, -1.799], [-5.036, 5.814, -1.799], [-5.036, 1.454, -1.799], [-1.259, 3.634, -1.799], [-2.518, 5.814, -1.799], [-2.518, 1.454, -1.799], [-6.294, 3.634, -1.799], [-7.553, 5.814, -1.799], [-7.553, 1.454, -1.799], [-3.777, 3.634, -0.257], [-5.036, 5.814, -0.257], [-5.036, 1.454, -0.257], [-1.259, 3.634, -0.257], [-2.518, 5.814, -0.257], [-2.518, 1.454, -0.257], [-6.294, 3.634, -0.257], [-7.553, 5.814, -0.257], [-7.553, 1.454, -0.257], [-2.518, 4.361, 0.257], [-3.777, 6.541, 0.257], [-3.777, 2.18, 0.257], [-7.553, 4.361, 0.257], [-1.259, 6.541, 0.257], [-1.259, 2.18, 0.257], [-5.036, 4.361, 0.257], [-6.294, 6.541, 0.257], [-6.294, 2.18, 0.257], [-2.518, 4.361, 1.799], [-3.777, 6.541, 1.799], [-3.777, 2.18, 1.799], [-7.553, 4.361, 1.799], [-1.259, 6.541, 1.799], [-1.259, 2.18, 1.799], [-5.036, 4.361, 1.799], [-6.294, 6.541, 1.799], [-6.294, 2.18, 1.799], [-1.259, 5.088, 2.313], [-1.259, 0.727, 2.313], [-2.518, 2.907, 2.313], [-6.294, 5.088, 2.313], [-6.294, 0.727, 2.313], [-7.553, 2.907, 2.313], [-3.777, 5.088, 2.313], [-3.777, 0.727, 2.313], [-5.036, 2.907, 2.313], [-1.256, 5.087, 3.853], [-1.258, 0.726, 3.852], [-2.519, 2.909, 3.854], [-6.295, 5.088, 3.853], [-6.293, 0.727, 3.853], [-7.55, 2.908, 3.856], [-3.775, 5.09, 3.855], [-3.775, 0.728, 3.854], [-5.035, 2.909, 3.854], [-1.259, 3.634, 4.369], [-6.292, 3.636, 4.371], [-3.778, 3.636, 4.371], [-5.035, 1.454, 4.367], [-2.514, 5.815, 4.366], [-2.515, 1.455, 4.368], [-7.552, 5.815, 4.368], [-7.553, 1.452, 4.367], [-5.037, 5.815, 4.367], [-1.258, 3.635, 5.912], [-3.777, 3.637, 5.912], [-6.292, 3.636, 5.912], [-7.552, 1.454, 5.908], [-5.034, 1.457, 5.909], [-7.551, 5.814, 5.909], [-5.034, 5.814, 5.908], [-2.517, 5.816, 5.906], [-2.516, 1.455, 5.909], [-5.033, 0.002, 6.421], [-3.776, 6.542, 6.424], [-7.552, -0.0, 6.422], [-6.294, 2.181, 6.421], [-7.551, 4.36, 6.423], [-5.034, 4.362, 6.427], [-2.517, 4.363, 6.424], [-3.774, 2.182, 6.425], [-1.257, 2.179, 6.423], [-2.516, 0.002, 7.963], [-5.035, 0.001, 7.962], [-6.292, 2.181, 7.962], [-8.81, 6.54, 7.962], [-7.548, 4.36, 7.962], [-5.036, 4.361, 7.966], [-2.517, 4.363, 7.962], [-3.774, 2.183, 7.965], [-1.26, 2.179, 7.962], [-6.294, 0.727, 8.483], [-2.514, 2.91, 8.48], [-7.553, 2.904, 8.48], [-5.033, 2.906, 8.483], [-3.774, 0.728, 8.48], [-1.255, 0.726, 8.48], [-3.775, 5.09, 8.481], [-1.256, 5.085, 8.482], [-6.292, 5.09, 8.487], [-2.517, 2.905, 10.008], [-6.294, 0.726, 10.012], [-7.551, 2.906, 10.01], [-3.774, 0.726, 10.012], [-5.034, 2.907, 10.013], [-3.775, 5.088, 10.01], [-1.256, 0.725, 10.009], [-1.255, 5.089, 10.011], [-6.293, 5.086, 10.016], [-2.514, 5.82, 10.564], [-7.55, 5.821, 10.568], [-3.773, 3.64, 10.563], [-1.256, 3.64, 10.561], [-2.511, 1.458, 10.562], [-5.034, 1.457, 10.565], [-7.551, 1.458, 10.567], [-6.293, 3.637, 10.569], [-5.032, 5.82, 10.566], [-2.513, 5.807, 11.913], [-2.51, 1.449, 11.911], [-1.254, 3.628, 11.911], [-7.55, 5.808, 11.916], [-3.775, 3.626, 11.912], [-7.551, 1.444, 11.919], [-5.033, 1.444, 11.916], [-5.029, 5.805, 11.916], [-6.295, 3.623, 11.919], [-2.518, 4.353, 12.843], [-3.767, 2.172, 12.843], [-7.553, -0.011, 12.867], [-5.029, -0.01, 12.859], [-1.257, 2.185, 12.862], [-2.509, 0.002, 12.847], [-7.554, 4.361, 12.866], [-6.291, 2.17, 12.87], [-5.036, 4.347, 12.856], [-4.604, 5.634, 15.635], [-7.37, 6.543, 15.841], [-1.28, 1.281, 15.935], [-4.153, 2.244, 15.788], [-6.854, 3.524, 15.834], [-2.054, 4.378, 15.785], [-3.522, 0.534, 18.172], [-6.374, 1.843, 18.174], [-1.789, 3.049, 18.564], [-4.576, 4.061, 17.992], [-6.994, 5.024, 19.867], [-1.855, 6.019, 18.098]]}}, {"contact_face": "(110)", "contact_strains_percent": [2.4, 0.4], "area_angstrom2": 43.9, "formula": "C160Li30O16", "electron_barrier_eV": 4.34, "hole_barrier_eV": 0.96, "interface_energy_J_per_m2": -6.94, "k_mesh": [6, 4, 1], "largest_force_eV_per_angstrom": 0.271, "relaxation_settled": true, "thickest_mixed_layer_angstrom": 0.0, "contact_atoms": 30, "contact_atoms_over_3.6_angstrom_from_the_semiconductors": 14, "structure_from_the_learned_potential": {"lattice_angstrom": [[-5.035, 0.0, 0.0], [2.518, -8.722, 0.0], [-1.865, 5.041, 34.87]], "species": ["Li", "Li", "Li", "Li", "Li", "Li", "Li", "Li", "Li", "Li", "O", "O", "O", "O", "O", "O", "O", "O", "C", "C", "C", "C", "C", "C", "C", "C", "C", "C", "C", "C", "C", "C", "C", "C", "C", "C", "C", "C", "C", "C", "C", "C", "C", "C", "C", "C", "C", "C", "C", "C", "C", "C", "C", "C", "C", "C", "C", "C", "C", "C", "C", "C", "C", "C", "C", "C", "C", "C", "C", "C", "C", "C", "C", "C", "C", "C", "C", "C", "C", "C", "C", "C", "C", "C", "C", "C", "C", "C", "C", "C", "C", "C", "C", "C", "C", "C", "C", "C", "C", "C", "C", "C", "C", "C", "C", "C", "C", "C", "C", "C", "C", "C", "C", "C", "C", "C", "C", "C", "C", "C", "C", "C", "C", "C", "C", "C", "C", "C", "C", "C", "C", "C", "C", "C", "C", "C", "C", "C", "C", "C", "C", "C", "C", "C", "C", "C", "C", "C", "C", "C", "C", "C", "C", "C", "C", "C", "C", "C", "C", "C", "C", "C", "C", "C", "C", "C", "C", "C", "C", "C", "C", "C", "C", "C", "C", "C", "C", "C", "O", "O", "O", "O", "O", "O", "O", "O", "Li", "Li", "Li", "Li", "Li", "Li", "Li", "Li", "Li", "Li", "Li", "Li", "Li", "Li", "Li", "Li", "Li", "Li", "Li", "Li"], "cartesian_positions_angstrom": [[-3.86, -0.274, -15.939], [0.973, -6.77, -15.929], [-1.27, -0.702, -12.834], [-2.519, -7.254, -12.793], [-0.014, -7.254, -12.796], [1.256, -5.072, -12.823], [-1.258, -5.083, -12.774], [-0.008, -2.9, -12.837], [-2.53, -2.901, -12.828], [-3.788, -0.708, -12.767], [-2.522, -4.345, -11.905], [-0.002, -4.342, -11.916], [-1.266, -2.176, -11.934], [-1.26, -6.524, -11.895], [-3.786, -2.183, -11.92], [1.251, -6.519, -11.9], [2.503, -8.704, -11.89], [-0.006, -8.703, -11.905], [-2.525, -4.366, -10.545], [-0.014, -4.362, -10.56], [-1.278, -2.182, -10.57], [-1.272, -6.541, -10.541], [-3.786, -2.178, -10.57], [1.248, -6.539, -10.542], [-0.013, -8.717, -10.539], [2.503, -8.715, -10.535], [-3.79, -3.631, -10.011], [-0.009, -5.809, -10.002], [-1.266, -3.631, -10.024], [-2.53, -5.816, -10.004], [-2.531, -1.454, -10.008], [1.25, -7.989, -10.011], [-0.013, -1.454, -10.007], [-1.274, -7.988, -10.011], [-3.788, -3.636, -8.493], [-0.012, -5.818, -8.482], [-2.534, -1.467, -8.484], [-1.26, -3.622, -8.491], [-2.518, -5.816, -8.479], [-1.268, -7.999, -8.482], [1.249, -7.988, -8.478], [-0.015, -1.452, -8.494], [1.252, -5.089, -7.968], [-1.259, -5.079, -7.972], [-0.009, -7.268, -7.96], [-2.523, -7.268, -7.956], [-3.792, -0.726, -7.955], [-2.526, -2.923, -7.967], [-1.275, -0.724, -7.97], [0.0, -2.898, -7.961], [1.257, -5.077, -6.426], [-1.258, -5.075, -6.429], [-0.008, -7.26, -6.411], [-2.524, -7.258, -6.412], [-3.784, -0.717, -6.418], [-2.516, -2.896, -6.434], [-1.269, -0.717, -6.427], [-0.01, -2.905, -6.426], [0.002, -4.351, -5.908], [-0.007, -8.717, -5.898], [-3.78, -2.173, -5.916], [1.256, -6.528, -5.911], [-2.518, -4.348, -5.914], [-1.261, -2.166, -5.907], [-1.268, -6.528, -5.91], [-2.527, -8.714, -5.9], [-0.004, -4.351, -4.37], [0.003, -8.712, -4.356], [1.264, -6.526, -4.367], [-3.776, -2.166, -4.382], [-2.515, -4.341, -4.373], [0.004, 0.021, -4.356], [-1.258, -2.168, -4.373], [-1.262, -6.523, -4.368], [0.004, -1.439, -3.857], [1.261, -7.978, -3.852], [0.001, -5.802, -3.856], [-2.517, -1.45, -3.852], [-1.252, -7.975, -3.855], [-2.514, -5.791, -3.853], [-3.778, -3.614, -3.857], [-1.256, -3.615, -3.849], [0.0, -1.454, -2.313], [1.259, -7.995, -2.313], [0.0, -5.814, -2.313], [-2.518, -1.454, -2.313], [-1.259, -7.995, -2.313], [-2.518, -5.814, -2.313], [-3.777, -3.634, -2.313], [-1.259, -3.634, -2.313], [-3.777, -0.727, -1.799], [-2.518, -7.268, -1.799], [1.259, -5.088, -1.799], [-1.259, -0.727, -1.799], [0.0, -7.268, -1.799], [-1.259, -5.088, -1.799], [-2.518, -2.907, -1.799], [0.0, -2.907, -1.799], [-3.777, -0.727, -0.257], [-2.518, -7.268, -0.257], [1.259, -5.088, -0.257], [-1.259, -0.727, -0.257], [0.0, -7.268, -0.257], [-1.259, -5.088, -0.257], [-2.518, -2.907, -0.257], [0.0, -2.907, -0.257], [-2.518, 0.0, 0.257], [-1.259, -6.541, 0.257], [-2.518, -4.361, 0.257], [0.0, 0.0, 0.257], [1.259, -6.541, 0.257], [0.0, -4.361, 0.257], [-1.259, -2.18, 0.257], [-3.777, -2.18, 0.257], [-2.518, 0.0, 1.799], [-1.259, -6.541, 1.799], [-2.518, -4.361, 1.799], [0.0, 0.0, 1.799], [1.259, -6.541, 1.799], [0.0, -4.361, 1.799], [-1.259, -2.18, 1.799], [-3.777, -2.18, 1.799], [1.259, -7.995, 2.313], [0.0, -5.814, 2.313], [-1.259, -3.634, 2.313], [-1.259, -7.995, 2.313], [-2.518, -5.814, 2.313], [-3.777, -3.634, 2.313], [0.0, -1.454, 2.313], [-2.518, -1.454, 2.313], [1.265, -8.004, 3.848], [-0.003, -5.818, 3.851], [-1.261, -3.634, 3.844], [-1.253, -7.994, 3.853], [-2.532, -5.818, 3.852], [-3.777, -3.649, 3.858], [0.007, -1.47, 3.861], [-2.511, -1.458, 3.853], [-1.248, -0.737, 4.37], [1.255, -5.095, 4.371], [-2.521, -2.912, 4.368], [-3.774, -0.728, 4.354], [0.006, -7.279, 4.365], [-1.273, -5.09, 4.368], [0.0, -2.919, 4.369], [-2.512, -7.274, 4.355], [-1.256, -5.093, 5.908], [-3.766, -0.718, 5.903], [1.264, -5.088, 5.903], [-2.527, -2.906, 5.906], [-1.243, -0.724, 5.911], [-0.008, -2.906, 5.905], [-0.004, -7.268, 5.902], [-2.512, -7.266, 5.904], [-2.514, -4.359, 6.416], [-3.788, -2.183, 6.418], [2.525, -8.724, 6.425], [-1.255, -6.539, 6.431], [0.004, -4.357, 6.418], [-2.5, 0.001, 6.424], [-1.265, -2.179, 6.431], [1.254, -6.546, 6.428], [-2.519, -4.344, 7.94], [-1.253, -2.168, 7.963], [0.006, -4.357, 7.948], [-3.782, -2.167, 7.956], [1.263, -6.539, 7.952], [-1.256, -6.527, 7.955], [2.515, -8.705, 7.95], [0.01, -8.703, 7.955], [-3.775, -3.625, 8.487], [-1.256, -3.63, 8.486], [0.006, -5.808, 8.496], [-0.0, -1.442, 8.499], [-2.515, -1.44, 8.486], [-2.519, -5.792, 8.487], [1.262, -7.986, 8.497], [-1.252, -7.979, 8.487], [-3.788, -3.623, 9.847], [-1.257, -3.622, 9.845], [-0.003, -5.803, 9.847], [-2.52, -1.436, 9.849], [0.0, -1.441, 9.86], [-2.519, -5.805, 9.846], [1.255, -7.973, 9.849], [-1.258, -7.976, 9.845], [-2.522, -2.894, 10.719], [-1.265, -0.703, 10.738], [-3.776, -0.709, 10.754], [-2.513, -7.252, 10.755], [0.001, -7.251, 10.762], [1.254, -5.082, 10.748], [-1.272, -5.071, 10.742], [-0.015, -2.9, 10.762], [-0.741, -5.613, 13.873], [-3.035, -3.618, 13.676], [-3.27, -5.231, 15.979], [-0.821, -7.119, 16.297], [-3.342, -7.455, 14.014], [-3.398, -0.472, 13.941], [-0.577, -2.812, 14.829], [-3.42, -6.961, 18.409], [-0.886, -8.534, 18.768], [-0.834, -0.381, 16.404], [-3.308, -2.025, 16.736], [-0.703, -4.317, 17.39]]}, "structure_relaxed_in_r2scan": {"lattice_angstrom": [[-5.035, 0.0, 0.0], [2.518, -8.722, 0.0], [-1.8, 5.074, 34.752]], "species": ["Li", "Li", "Li", "Li", "Li", "Li", "Li", "Li", "Li", "Li", "O", "O", "O", "O", "O", "O", "O", "O", "C", "C", "C", "C", "C", "C", "C", "C", "C", "C", "C", "C", "C", "C", "C", "C", "C", "C", "C", "C", "C", "C", "C", "C", "C", "C", "C", "C", "C", "C", "C", "C", "C", "C", "C", "C", "C", "C", "C", "C", "C", "C", "C", "C", "C", "C", "C", "C", "C", "C", "C", "C", "C", "C", "C", "C", "C", "C", "C", "C", "C", "C", "C", "C", "C", "C", "C", "C", "C", "C", "C", "C", "C", "C", "C", "C", "C", "C", "C", "C", "C", "C", "C", "C", "C", "C", "C", "C", "C", "C", "C", "C", "C", "C", "C", "C", "C", "C", "C", "C", "C", "C", "C", "C", "C", "C", "C", "C", "C", "C", "C", "C", "C", "C", "C", "C", "C", "C", "C", "C", "C", "C", "C", "C", "C", "C", "C", "C", "C", "C", "C", "C", "C", "C", "C", "C", "C", "C", "C", "C", "C", "C", "C", "C", "C", "C", "C", "C", "C", "C", "C", "C", "C", "C", "C", "C", "C", "C", "C", "C", "O", "O", "O", "O", "O", "O", "O", "O", "Li", "Li", "Li", "Li", "Li", "Li", "Li", "Li", "Li", "Li", "Li", "Li", "Li", "Li", "Li", "Li", "Li", "Li", "Li", "Li"], "cartesian_positions_angstrom": [[-4.068, 0.113, -15.743], [0.947, -6.717, -15.792], [-1.257, -0.717, -12.881], [-2.512, -7.26, -12.865], [-0.005, -7.265, -12.859], [1.259, -5.088, -12.874], [-1.251, -5.096, -12.852], [0.002, -2.913, -12.86], [-2.516, -2.913, -12.869], [-3.773, -0.726, -12.839], [-2.518, -4.363, -11.919], [0.001, -4.362, -11.915], [-1.261, -2.176, -11.926], [-1.26, -6.542, -11.91], [-3.776, -2.184, -11.92], [1.257, -6.538, -11.917], [2.514, -8.717, -11.918], [0.002, -8.719, -11.916], [-2.512, -4.364, -10.569], [0.006, -4.365, -10.567], [-1.252, -2.18, -10.574], [-1.253, -6.542, -10.564], [-3.773, -2.182, -10.57], [1.265, -6.541, -10.568], [0.007, -8.722, -10.567], [2.522, -8.72, -10.568], [-3.777, -3.635, -10.016], [0.0, -5.816, -10.009], [-1.259, -3.635, -10.018], [-2.518, -5.815, -10.011], [-2.518, -1.455, -10.02], [1.259, -7.993, -10.014], [-0.001, -1.451, -10.017], [-1.258, -7.994, -10.015], [-3.775, -3.631, -8.486], [0.002, -5.816, -8.481], [-2.518, -1.451, -8.49], [-1.259, -3.632, -8.486], [-2.517, -5.816, -8.481], [-1.259, -8.0, -8.487], [1.26, -8.001, -8.485], [-0.0, -1.452, -8.486], [1.259, -5.084, -7.965], [-1.259, -5.086, -7.965], [-0.0, -7.273, -7.968], [-2.518, -7.272, -7.965], [-3.777, -0.729, -7.962], [-2.518, -2.903, -7.965], [-1.26, -0.731, -7.958], [-0.001, -2.905, -7.966], [1.259, -5.088, -6.427], [-1.259, -5.088, -6.425], [0.0, -7.267, -6.428], [-2.518, -7.266, -6.426], [-3.777, -0.73, -6.423], [-2.519, -2.913, -6.426], [-1.259, -0.729, -6.419], [-0.0, -2.91, -6.427], [0.001, -4.362, -5.908], [-0.001, -8.72, -5.912], [-3.777, -2.185, -5.912], [1.258, -6.54, -5.908], [-2.518, -4.364, -5.905], [-1.26, -2.186, -5.913], [-1.258, -6.542, -5.909], [-2.517, -8.72, -5.911], [0.0, -4.358, -4.367], [0.0, -8.723, -4.371], [1.257, -6.544, -4.367], [-3.776, -2.177, -4.371], [-2.517, -4.361, -4.363], [0.0, -0.003, -4.37], [-1.26, -2.179, -4.372], [-1.258, -6.543, -4.368], [-0.001, -1.456, -3.854], [1.259, -7.998, -3.854], [0.0, -5.813, -3.855], [-2.517, -1.454, -3.853], [-1.259, -7.997, -3.855], [-2.518, -5.817, -3.854], [-3.776, -3.63, -3.855], [-1.259, -3.631, -3.854], [0.0, -1.454, -2.313], [1.259, -7.995, -2.313], [0.0, -5.814, -2.313], [-2.518, -1.454, -2.313], [-1.259, -7.995, -2.313], [-2.518, -5.814, -2.313], [-3.777, -3.634, -2.313], [-1.259, -3.634, -2.313], [-3.777, -0.727, -1.799], [-2.518, -7.268, -1.799], [1.259, -5.088, -1.799], [-1.259, -0.727, -1.799], [0.0, -7.268, -1.799], [-1.259, -5.088, -1.799], [-2.518, -2.907, -1.799], [0.0, -2.907, -1.799], [-3.777, -0.727, -0.257], [-2.518, -7.268, -0.257], [1.259, -5.088, -0.257], [-1.259, -0.727, -0.257], [0.0, -7.268, -0.257], [-1.259, -5.088, -0.257], [-2.518, -2.907, -0.257], [0.0, -2.907, -0.257], [-2.518, 0.0, 0.257], [-1.259, -6.541, 0.257], [-2.518, -4.361, 0.257], [0.0, 0.0, 0.257], [1.259, -6.541, 0.257], [0.0, -4.361, 0.257], [-1.259, -2.18, 0.257], [-3.777, -2.18, 0.257], [-2.518, 0.0, 1.799], [-1.259, -6.541, 1.799], [-2.518, -4.361, 1.799], [0.0, 0.0, 1.799], [1.259, -6.541, 1.799], [0.0, -4.361, 1.799], [-1.259, -2.18, 1.799], [-3.777, -2.18, 1.799], [1.259, -7.995, 2.313], [0.0, -5.814, 2.313], [-1.259, -3.634, 2.313], [-1.259, -7.995, 2.313], [-2.518, -5.814, 2.313], [-3.777, -3.634, 2.313], [0.0, -1.454, 2.313], [-2.518, -1.454, 2.313], [1.26, -7.996, 3.854], [-0.001, -5.816, 3.854], [-1.259, -3.634, 3.855], [-1.258, -7.997, 3.854], [-2.518, -5.817, 3.854], [-3.775, -3.633, 3.854], [0.001, -1.452, 3.854], [-2.518, -1.453, 3.854], [-1.259, -0.727, 4.37], [1.258, -5.088, 4.368], [-2.517, -2.906, 4.369], [-3.776, -0.727, 4.372], [0.001, -7.27, 4.368], [-1.26, -5.088, 4.367], [0.001, -2.906, 4.368], [-2.516, -7.27, 4.369], [-1.26, -5.086, 5.907], [-3.777, -0.727, 5.911], [1.259, -5.086, 5.907], [-2.519, -2.906, 5.908], [-1.259, -0.727, 5.909], [-0.001, -2.906, 5.908], [0.0, -7.269, 5.907], [-2.518, -7.271, 5.908], [-2.519, -4.359, 6.429], [-3.779, -2.181, 6.432], [2.516, -8.723, 6.433], [-1.26, -6.542, 6.426], [-0.001, -4.36, 6.428], [-2.518, 0.0, 6.432], [-1.26, -2.18, 6.43], [1.258, -6.541, 6.426], [-2.517, -4.362, 7.958], [-1.259, -2.18, 7.959], [-0.001, -4.361, 7.957], [-3.778, -2.181, 7.962], [1.258, -6.539, 7.956], [-1.258, -6.54, 7.954], [2.516, -8.721, 7.962], [0.001, -8.72, 7.961], [-3.782, -3.635, 8.514], [-1.264, -3.633, 8.512], [-0.007, -5.813, 8.513], [-0.007, -1.453, 8.515], [-2.523, -1.452, 8.512], [-2.523, -5.814, 8.511], [1.254, -7.991, 8.515], [-1.264, -7.992, 8.511], [-3.776, -3.635, 9.864], [-1.257, -3.633, 9.858], [-0.002, -5.816, 9.861], [-2.517, -1.45, 9.861], [-0.004, -1.456, 9.864], [-2.517, -5.813, 9.858], [1.259, -7.995, 9.864], [-1.257, -7.995, 9.858], [-2.514, -2.902, 10.803], [-1.263, -0.726, 10.825], [-3.785, -0.728, 10.806], [-2.513, -7.263, 10.8], [-0.006, -7.268, 10.817], [1.255, -5.097, 10.81], [-1.264, -5.081, 10.81], [-0.004, -2.911, 10.818], [-0.767, -5.571, 13.849], [-3.29, -3.804, 13.629], [-3.329, -5.401, 16.052], [-0.81, -7.296, 16.32], [-3.298, -7.392, 13.762], [-3.277, -0.413, 13.826], [-0.775, -2.279, 14.143], [-3.386, -6.792, 18.764], [-0.849, -8.772, 18.897], [-0.819, -0.189, 16.411], [-3.322, -2.129, 16.418], [-0.821, -4.313, 17.387]]}}], "run_times": ["structure search with the learned potential PET-MAD, 4 runs (187 to 249 atoms): 1,155 to 1,940 s each on 16 vCPUs (AMD EPYC).", "r²SCAN relaxation in our DFT code, 4 runs (187 to 249 atoms): 228 to 398 s each on 16 vCPUs (Intel Xeon).", "r²SCAN single point in our DFT code, 4 runs (187 to 249 atoms): 380 to 779 s each on 16 vCPUs (Intel Xeon)."]}